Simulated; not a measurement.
{"formula": "NaBe4SbO7", "space_group": "P6_3mc", "property": "Seebeck coefficient against doping and temperature", "of": {"carriers": "electrons"}, "method": {"name": "Boltzmann equation at a constant relaxation time, on HSE06's bands with spin–orbit coupling, as our own script fitted them to its levels and r²SCAN's", "program": "The DFT code and BoltzTraP2 26.3.1", "known_error": "In our only tests with gaps over 1 eV in r²SCAN, on three oxides and TiCoSb, whose gaps reach 2.2 eV, it fell short of all 14 measured coefficients, typically by a third. Our checks add no k-points between the lines that a note describes, so a value can occasionally be off by several times what they show, above all where many bands cross near an edge, as in a supercell."}, "notes": ["Each mass is that of one parabolic band with as many electrons and the same conductivity or Seebeck coefficient.", "The values without an axis are for grains of all orientations side by side.", "While one sign of carrier conducts, the coefficient depends on how the relaxation time changes with energy, and not on its length. The second set of values has scattering in proportion to the density of states, which in doped crystals missed measurements by more, nearly always falling short, and sometimes had the wrong sign.", "Doping only moves the Fermi level in the static crystal's bands, which is crude at 10²¹ per cm³. Phonon drag and polarons are left out, and whether the crystal can be so doped or so heated isn't calculated.", "The remaining notes are on the crystal's structure and ground state.", "The gap in r²SCAN is typically 20 to 30% too narrow, by our tests."], "structure": {"cell": {"a": 5.434, "c": 8.86}, "sites": [["Na", "2b", "1/3", "2/3", 0], ["Be", "2a", 0, 0, 0.0646], ["Be", "6c", 0.1657, 0.8343, 0.3125], ["Sb", "2b", "1/3", "2/3", 0.6254], ["O", "2a", 0, 0, 0.2504], ["O", "6c", 0.1614, 0.8386, 0.4972], ["O", "6c", 0.4954, 0.5046, 0.2544]], "relaxed_in": "r²SCAN", "starting_structure": "a measured one from the Crystallography Open Database"}, "values": {"net_doping_per_cm3": [1e+18, 1e+19, 1e+20, 1e+21], "seebeck_coefficient_microvolt_per_K": {"300 K": [-451, -262, -120, -33], "600 K": [-575, -380, -201, -63], "900 K": [-639, -442, -252, -88]}, "seebeck_coefficient_with_scattering_by_density_of_states_microvolt_per_K": {"300 K": [-376, -185, -53, -28], "600 K": [-483, -288, -122, -49], "900 K": [-556, -360, -180, -68]}, "seebeck_coefficient_by_axis_microvolt_per_K": {"a": {"300 K": [-454, -264, -123, -35], "600 K": [-582, -386, -207, -66], "900 K": [-646, -449, -258, -92]}, "c": {"300 K": [-437, -247, -98, 9], "600 K": [-534, -337, -152, 4], "900 K": [-579, -381, -187, -8]}}, "conductivity_over_relaxation_time_1e18_per_ohm_m_s": {"300 K": [0.048, 0.48, 4.5, 35], "600 K": [0.044, 0.43, 4.2, 34], "900 K": [0.04, 0.4, 3.9, 33]}, "conductivity_over_relaxation_time_by_axis_1e18_per_ohm_m_s": {"a": {"300 K": [0.061, 0.6, 5.8, 50], "600 K": [0.057, 0.57, 5.5, 49], "900 K": [0.054, 0.54, 5.3, 48]}, "c": {"300 K": [0.024, 0.23, 1.9, 4.5], "600 K": [0.017, 0.17, 1.4, 4.3], "900 K": [0.013, 0.12, 1.1, 4.0]}}, "fermi_level_above_the_conduction_band_bottom_eV": {"300 K": [-0.06, 0.0, 0.1, 0.33], "600 K": [-0.2, -0.08, 0.06, 0.32], "900 K": [-0.36, -0.18, 0.01, 0.31]}, "conductivity_mass_in_electron_masses": {"300 K": [0.58, 0.59, 0.63, 0.81], "600 K": [0.65, 0.65, 0.68, 0.83], "900 K": [0.7, 0.7, 0.72, 0.85]}, "seebeck_mass_in_electron_masses": {"300 K": [0.72, 0.75, 0.97, 1.1], "600 K": [0.94, 0.96, 1.0, 1.1], "900 K": [1.0, 1.0, 1.1, 1.0]}, "highest_power_factor_over_relaxation_time_1e10_W_per_m_K2_s": {"300 K": 6.8, "600 K": 20, "900 K": 32}, "doping_at_that_power_factor_per_cm3": {"300 K": 2e+20, "600 K": 3e+20, "900 K": 4e+20}, "seebeck_coefficient_at_that_power_factor_microvolt_per_K": {"300 K": -86, "600 K": -129, "900 K": -149}, "with_a_coefficient_of_at_least_100_microvolt_per_K": {"highest_power_factor_over_relaxation_time_1e10_W_per_m_K2_s": {"300 K": 6.7}, "doping_at_that_power_factor_per_cm3": {"300 K": 2e+20}, "seebeck_coefficient_at_that_power_factor_microvolt_per_K": {"300 K": -100}}, "gap_of_these_bands_eV": 5.72}, "ground_state": {"method": "r²SCAN", "program": "dft", "energy_above_hull_meV_per_atom": 0, "magnetic_order": "none"}, "notes_on_the_results": {"notes": ["The bands are r²SCAN's, corrected by a fit to HSE06's own levels at 36 k-points. Near the edges the fit misses a point that is left out of it by about 2 meV, on average.", "The bands have a gap of 5.72 eV, against a gap of 4.58 eV in r²SCAN with spin–orbit coupling.", "Within 0.3 eV of their bottom, the conduction bands have minima at Γ (one valley) and at Γ (one valley, 0.07 eV higher).", "The sums count the calculated bands' states within 1.2 eV of the band edges, with BoltzTraP2's limit on the Fermi function's argument (fd._FD_XMAX) set to 60. For the second set, our script finds the mean squared velocity at each energy in bins of 0.005 meV, on up to eight randomly shifted k-meshes.", "BoltzTraP2 interpolated the bands from 99 k-points that symmetry leaves distinct, and misses further points near the edges by about 4 meV. The crystal's lattice planes lie up to 8.9 Å apart, so each k-point near a band edge was put on a line of 20 across the zone, at right angles to those planes. As a check, the sums were repeated with lines of half as many, and with a Fourier series that is smoother from one line to the next, each time with other random shifts. That changes the given tables of Seebeck coefficients and conductivities by 1% or less, with a coefficient's size taken as at least 86 μV/K and at most 500.", "The highest power factor is sought among the dopings of 10¹⁷ to 10²¹ per cm³ that give the coefficient the carriers' own sign, and leave the Fermi level within 0.5 eV of the gap. At 300 K its coefficient is under 100 μV/K in size, so the carriers' own conduction of heat would leave a poor thermoelectric."]}, "run_times": {"this_property": ["r²SCAN+SOC single point with band energies, 3 runs (26 atoms, 75 k-points): from 9 s (bands at 6 k-points) to 25 s (bands at 41 k-points) on 16 vCPUs (AMD EPYC), summing to 55 s.", "Gaussian-process model of a hybrid's correction to the bands, 3 runs: 1 to 2 s each on 4 vCPUs (AMD EPYC), summing to 4 s.", "HSE06+SOC single point with band energies, 2 runs (26 atoms, 18 k-points, light settings): 5.5 min (bands at 18 k-points) and 7.2 min (bands at 12 k-points) on 16 vCPUs.", "r²SCAN+SOC single point with band energies (26 atoms, 75 k-points, bands at 72 k-points): 53 s on 16 vCPUs (Intel Xeon).", "BoltzTraP2, band interpolation and Boltzmann transport, 3 runs (26 atoms, 26 bands): from 50 s to 50 s (both of those: 99 irreducible k-points) on 4 vCPUs (Intel Xeon), summing to 2.5 min.", "BoltzTraP2, band interpolation and search for valleys (26 atoms, 26 bands, 33 irreducible k-points): 3 s on 4 vCPUs (Intel Xeon).", "Together these used 4.0 vCPU-hours."]}}